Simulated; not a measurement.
{"formula": "LuIr", "space_group": "Pm-3m", "property": "relaxed structure and ground state", "method": {"name": "PBEsol", "program": "dft", "in_general": "The crystal is relaxed with density functional theory in a plane-wave PAW code, using PBEsol, a GGA functional, with spin. DFT starts from a learned potential's guess (PET-MAD or PET-OMat) where that lies near the starting structure, and from the starting structure too where the guess goes far. A few collinear magnetic orders are tried wherever a moment survives, and the relaxation keeps the starting symmetry unless such an order lowers it. All this is at 0 K, for perfectly ordered crystals, without zero-point energy, spin–orbit coupling, a Hubbard U or long-range dispersion forces."}, "values": {"volume_Å3_per_atom": 18.16, "density_g_per_cm3": 16.78, "formation_energy_eV_per_atom": -0.874, "band_gap_eV": 0.0, "magnetic_order": "none"}, "structure": {"cell": {"a": 3.312}, "sites": [["Lu", "1a", 0, 0, 0], ["Ir", "1b", 0.5, 0.5, 0.5]], "relaxed_in": "PBEsol", "starting_structure": "a measured one from the Crystallography Open Database", "before_relaxation": {"space_group": "Pm-3m", "cell": {"a": 3.332}, "sites": [["Lu", "1a", 0, 0, 0], ["Ir", "1b", 0.5, 0.5, 0.5]]}}, "measured": ["Measured at an unlisted temperature: a = 3.332 Å (Dwight et al., Acta Crystallographica 18, 835, 1965; COD 2310895). The relaxed volume is 1.8% smaller."], "notes_on_the_results": {"notes": ["Relaxed LuIr: space group Pm-3m, 2 atoms in the primitive cell, 18.16 Å³ per atom, 16.78 g/cm³", "Neighbours: Lu has 8 Ir at 2.87 Å and 6 Lu at 3.31 Å. Ir has 8 Lu at 2.87 Å and 6 Ir at 3.31 Å.", "Formation energy: −0.874 eV per atom, from hcp Lu (space group P6_3/mmc) and fcc Ir (space group Fm-3m).", "Magnetism: no moments. No lower state came from starting with parallel spins. The first, coarse run had moments, which died in the relaxation.", "Band gap (PBEsol): none, so it is a metal. The density of states at the Fermi level, averaged over about 0.1 eV, is 0.33 per eV per atom."]}, "run_times": {"this_calculation": ["PBEsol single point, 4 runs (2 atoms): from 1 s (1,458 k-points, light settings) to 4 s (1,458 k-points, spin-polarised, light settings) on 4 vCPUs (AMD EPYC), summing to 11 s.", "PBEsol relaxation, 3 runs (2 atoms): from 16 s (5,488 k-points, 4 steps) to 27 s (2,916 k-points, spin-polarised, 5 steps) on 4 vCPUs, summing to 69 s.", "PBEsol single point with band energies (2 atoms, 1,372 k-points, bands at 204 k-points): 2 s on 4 vCPUs (AMD EPYC).", "Together these used 5.5 vCPU-minutes."]}}